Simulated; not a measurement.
{"formula": "Lu5Ge3", "space_group": "P6_3/mcm", "property": "relaxed structure and ground state", "method": {"name": "r²SCAN+D3", "program": "dft", "in_general": "The crystal is relaxed with density functional theory in a plane-wave PAW code, using r²SCAN+D3, with spin. That is r²SCAN, a meta-GGA functional, with the D3(BJ) correction for dispersion forces. DFT starts from a learned potential's guess (PET-MAD or PET-OMat) where that lies near the starting structure, and from the starting structure too where the guess goes far. A few collinear magnetic orders are tried wherever a moment survives, and the relaxation keeps the starting symmetry unless such an order lowers it. All this is at 0 K, for perfectly ordered crystals, without zero-point energy, spin–orbit coupling or a Hubbard U. D3 adds an attraction between pairs of atoms, whose strength goes by their elements and their numbers of neighbours. It is used with Becke–Johnson damping and without its three-body term. D4 has one, but its pair terms differ too, since they depend on charges and have other fitted numbers. In the binding between layers, chains or molecules, that difference outweighed the triples in about half of 38 crystals that we compared. For some elements the pairs' strength can change abruptly with the number of neighbours, which put steps of up to 75 meV per atom in the energies of their measured crystals as we scaled the cells. Such steps turned up with Cr, Mn, Fe, Co, Ni, Ge, Mo, Tc, Ru, Pd, In, Sn, W, Re, Tl and Pb, though seldom with some of them."}, "notes": ["The dispersion term of r²SCAN+D3 can change abruptly with an atom's number of neighbours. As we scaled measured crystals' cells, this put steps of up to 5 meV per atom in the energies of some with Ge. We didn't check this crystal or its elements' references for such a step. One could make its cell and energy wrong."], "structure": {"cell": {"a": 8.206, "c": 6.145}, "sites": [["Lu", "4d", "1/3", "2/3", 0], ["Lu", "6g", 0.2409, 0, 0.25], ["Ge", "6g", 0.6064, 0, 0.25]], "relaxed_in": "r²SCAN+D3", "starting_structure": "a calculated one from the Materials Project", "before_relaxation": {"space_group": "P6_3/mcm", "cell": {"a": 8.233, "c": 6.204}, "sites": [["Lu", "4d", "1/3", "2/3", 0], ["Lu", "6g", 0.2412, 0, 0.25], ["Ge", "6g", 0.6064, 0, 0.25]]}}, "values": {"volume_Å3_per_atom": 22.4, "density_g_per_cm3": 10.13, "formation_energy_eV_per_atom": -0.899, "band_gap_eV": 0.0, "magnetic_order": "none"}, "notes_on_the_results": {"notes": ["Relaxed Lu₅Ge₃: space group P6_3/mcm, 16 atoms in the primitive cell, 22.40 Å³ per atom, 10.13 g/cm³", "Neighbours: Lu1 has 6 Ge at 2.96 Å and 8 Lu (2 at 3.07 and 6 at 3.53 Å). Lu2 has 5 Ge (2 at 2.82, 1 at 3.00 and 2 at 3.32 Å) and 10 Lu (2 at 3.42, 4 at 3.53 and 4 at 3.65 Å). Ge has 9 Lu at 2.82 to 3.32 Å. The shortest Ge–Ge distance is 3.53 Å.", "Formation energy: −0.899 eV per atom, from hcp Lu (space group P6_3/mmc, ferromagnetic in r²SCAN+D3, unlike the real metal; the moments lower it by about 25 meV per atom) and Ge (space group Fd-3m).", "Magnetism: no moments. No lower state came from starting with parallel or opposed spins.", "Band gap (r²SCAN+D3): none, so it is a metal. The density of states at the Fermi level, averaged over about 0.1 eV, is 0.43 per eV per atom."]}, "run_times": {"this_calculation": ["r²SCAN+D3 single point, 8 runs (16 atoms): from 13 s (150 k-points, light settings) to 49 s (150 k-points, spin-polarised, light settings) on 4 vCPUs (AMD EPYC), summing to 4.2 min.", "r²SCAN+D3 single point, 3 runs (spin-polarised, light settings): from 14 s (16 atoms, 150 k-points) to 50 s (32 atoms, 75 k-points) on 16 vCPUs (AMD EPYC), summing to 1.7 min.", "r²SCAN+D3 relaxation (16 atoms, 150 k-points, 6 steps): 11 s on 16 vCPUs (AMD EPYC).", "r²SCAN+D3 single point with band energies (16 atoms, 175 k-points, bands at 78 k-points): 18 s on 16 vCPUs (AMD EPYC).", "s-dftd3, D3 dispersion energies at several volumes (16 atoms): 1 s on 4 vCPUs (Intel Xeon).", "Together these used 52 vCPU-minutes."]}}